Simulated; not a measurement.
{"formula": "ZnAl2Te2Se2", "space_group": "P1", "property": "effective masses", "method": {"name": "r²SCAN+rVV10 without spin–orbit coupling or phonons, as the bare bands' conductivity masses, averaged over each edge's carriers at 300 K", "program": "The DFT code and BoltzTraP2 26.3.1", "known_error": "In our tests against HSE06 with spin–orbit coupling, r²SCAN's mean masses were 8% off for the electrons of 12 semiconductors and 13% off for the holes of nine, which were mostly too light."}, "notes": ["A carrier's mass is the harmonic mean over directions.", "The distance to the next band is the least at one k-point, among the states within 0.1 eV of the edge.", "Spin–orbit coupling on its heavy atoms can change the masses markedly.", "Coordinates of k are in the reciprocal axes of the conventional cell.", "The remaining notes are on the crystal's structure and ground state.", "The gap in r²SCAN+rVV10 is typically 20 to 30% too narrow, by our tests.", "With spin–orbit coupling a gap in r²SCAN+rVV10 is usually too narrow, so it needn't be nearer the real one than the gap without."], "caution": "Some of these results are doubtful; see the notes after them.", "values": {"electron_mass_mₑ": 0.27, "electron_masses_by_direction_mₑ": {"at 22° from b": 0.2, "at 22° from a": 0.21, "at 5° from the normal to the ab plane": 0.74}, "electron_density_of_states_mass_mₑ": 0.32, "effective_density_of_conduction_states_at_300_K_per_cm3": 4.5e+18, "conduction_bottom_at": "Γ", "distance_to_the_next_conduction_band_eV": 0.2, "hole_mass_mₑ": 0.73, "hole_masses_by_direction_mₑ": {"at 19° from [1−11]": 0.31, "at 5° from a": 1.5, "at 17° from the normal to the ac plane": 4.8}, "hole_density_of_states_mass_mₑ": 2.1, "effective_density_of_valence_states_at_300_K_per_cm3": 7.8e+19, "valence_top_at": "near k = (−0.01, 0.23, 0.11)", "distance_to_the_next_valence_band_eV": 0.13}, "structure": {"cell": {"a": 5.733, "b": 5.808, "c": 6.93, "alpha": 113.56, "beta": 114.03, "gamma": 90.07}, "sites": [["Zn", "1a", 0, 0, 0], ["Al", "1a", 0.502, 0.4652, 0.0053], ["Al", "1a", 0.726, 0.2356, 0.5032], ["Te", "1a", 0.1307, 0.6093, 0.7305], ["Te", "1a", 0.8967, 0.8536, 0.275], ["Se", "1a", 0.3724, 0.3689, 0.259], ["Se", "1a", 0.6094, 0.1067, 0.7481]], "relaxed_in": "r²SCAN+rVV10", "starting_structure": "a calculated one from the Open Quantum Materials Database"}, "ground_state": {"method": "r²SCAN+rVV10", "program": "dft", "energy_above_hull_meV_per_atom": 17, "magnetic_order": "none"}, "notes_on_the_results": {"notes": ["With spin–orbit coupling the valence top is at Γ, so the holes' masses may differ from these."]}, "run_times": {"this_property": ["r²SCAN+rVV10 single point with band energies, 5 runs (7 atoms, 4×4×4 k-mesh): from 11 s to 15 s (both of those: bands at 320 k-points) on 16 vCPUs (AMD EPYC), summing to 67 s.", "r²SCAN+rVV10 single point with band energies (7 atoms, 4×4×4 k-mesh, bands at 1 k-point): 13 s on 4 vCPUs (AMD EPYC).", "BoltzTraP2, band interpolation and Boltzmann transport (7 atoms, 6 bands, 657 irreducible k-points): 12 s on 4 vCPUs (AMD EPYC).", "Together these used 20 vCPU-minutes."]}}